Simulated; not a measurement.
{"formula": "RbNa2TmF6", "space_group": "R3", "property": "point defect", "of": {"defect": "Na on Tm's site"}, "method": {"name": "r²SCAN supercell at one k-point, searched from several starting structures in PBEsol, corrected for its size, and set against HSE06's band edges", "program": "VASP 6.6.1, with our DFT code for the band edges and the permittivity, and pydefect 0.10.1 for the correction"}, "notes": ["Charges from +2 to −2 were calculated, in a supercell of 60 atoms whose images lie 10.5 Å apart. There, at one mean-value k-point, away from Γ, VASP relaxed 18 defect structures with PBEsol, and then, with r²SCAN, the best at each charge that the defect held. A relaxation stops, often at its first step in the second functional, once it is predicted to gain under 4 meV more in the first or 8 meV in the second, and that gain is counted. One that runs out of steps may have up to 50 meV left. The size correction (after Kumagai and Oba) uses a static permittivity of 4.9 to 5.9 by axis.", "Each charge's spin was chosen at a k-point that splits degenerate levels, and in PBEsol unless another came close there, so a higher one may be the true one. Only the nearest neighbours are listed, so longer bonds may be left out.", "The remaining notes are on the crystal's structure and ground state.", "Tm is calculated as trivalent, with its 4f electrons held in the core, so their moment and levels are left out. Its PAW file is pslibrary's, regenerated with an added f projector that was set by agreement with VASP.", "Tm's empty 4f level may really lie below the conduction band, and narrow the gap.", "The gap in r²SCAN is usually too narrow, unless a real 4f level lies inside it."], "caution": "Some of these results are doubtful; see the notes after them.", "values": {"stable_charges": null, "transition_levels": null, "formation_energy_with_fermi_level_at_valence_band_top_eV": null, "formation_energy_with_fermi_level_in_mid_gap_eV": null}, "structure": {"cell": {"a": 5.939, "c": 15.835}, "sites": [["Rb", "3a", 0, 0, 0], ["Na", "3a", 0, 0, 0.2176], ["Na", "3a", 0, 0, 0.7309], ["Tm", "3a", 0, 0, 0.5267], ["F", "9b", 0.0112, 0.3436, 0.1335], ["F", "9b", 0.1182, 0.7482, 0.2845]], "relaxed_in": "r²SCAN", "starting_structure": "a calculated one from the Alexandria database"}, "ground_state": {"method": "r²SCAN", "program": "our DFT code", "energy_above_hull_meV_per_atom": 58, "magnetic_order_without_4f_moments": "none"}, "notes_on_the_results": {"notes": ["The band edges are HSE06's, by our DFT code, 8.5 eV apart. Aligned by the mean electrostatic potential, HSE06's valence-band top lies 1.05 eV below r²SCAN's, and its conduction-band bottom 0.28 eV above r²SCAN's, whose gap is 7.19 eV with the supercell's settings. The 4f electrons of Tm are held in the core, so any band edge, level or trapping that they would bring is left out. Unless it is said below, a deep level stays put while those edges move, so its depth changes by that edge's shift.", "The defect's levels aren't settled, since at a charge of +2 and 0 a run didn't finish or didn't settle.", "The study goes on without counting those runs of the defect, so none of the numbers below is settled. As the Fermi level rises through the gap, the defect's charge goes from +1 to −1, then −2. (+1/−1) isn't settled: it comes out 1.04 eV above the valence-band top and 7.49 eV below the conduction-band bottom, but would move towards the trapped hole's level by as much as that one is too deep, divided by its change of charge. The crossing (+1/−2) doesn't depend on that, and lies 2.29 eV above the valence-band top. (−1/−2) lies 4.81 eV above the valence-band top and 3.72 eV below the conduction-band bottom: its hole traps itself on a pair of F that were 2.93 Å apart. That comes from the closed shell's own orbital, counted from the band edge, which avoids the self-interaction that spreads such a carrier. This level moves with that edge, so HSE06's shift is no part of its depth.", "At a charge of −2, it has 6 F at 2.35 to 2.46 Å, where Tm had 6 F at 2.14 Å. At a charge of +1, with three unpaired electrons and 98% of the atoms' spin on six F, it has 6 F at 2.21 to 2.27 Å, where Tm had 6 F at 2.14 Å, and lies 0.4 Å off the site. At a charge of −1 the defect has the trapped hole. It is shared by two F, which close from 2.93 to 2.02 Å and hold 51% and 47% of its orbital.", "Formation energy, not settled: −1.13 eV with the Fermi level in mid-gap (1.06 eV at the valence-band top and −9.12 eV at the conduction-band bottom), under the conditions of growth that favour the defect most, with chemical potentials, counted from the elements at 0 K, of −4.81 eV for Na and −15.19 eV for Tm, in equilibrium with F₂ gas at 1000 K and 1 bar, solid NaF from the Materials Project and solid NaTmF₄ (structure by analogy). Under the conditions that favour it least, it costs 9.63 eV more. Where the energy is below zero, the defect would form until it had moved the Fermi level. These energies put the crystal 58 meV per atom above its competing phases of other formulas, so it is taken as level with them, which narrows the chemical potentials' range or fixes them.", "At a charge of −1 the defect can capture an electron from the conduction-band bottom, which frees 3.72 eV. Its luminescence isn't settled, since its levels aren't, so these numbers are only for information. The atoms then move, by 6.9 amu^½ Å in mass-weighted distance, and give 2.56 eV to phonons, so the emission peaks at 1.17 eV. Of that relaxation, 0.57 eV is the correction for the cell's size, mostly for the ions' polarisation beyond it. The motion and its forces are only those within the cell. By the forces that set off that motion, the phonons' mean energy is 49 meV, and so the Huang–Rhys factor is 52. That makes the band 0.83 eV wide at half its height in the cold, and 0.97 eV at 300 K. The two states' parabolas cross 0.13 eV up, which is the classical barrier to capture without light. Any error in HSE06's gap passes into these energies.", "At a charge of +2 and 0 at least one starting structure didn't settle, or rearranged the whole cell, and is left out."], "on_the_method": {"known_error": "This sort of defect wasn't checked systematically, but donors' levels deeper than 0.1 eV were 0.4 eV from measured ones on average, and anion vacancies' 0.6 eV; formation energies were 0.5 eV off for Schottky and Frenkel pairs, nearly all in halides, and a like calculation of neutral oxygen vacancies was 0.8 eV off."}}, "run_times": {"this_property": ["Our DFT code, r²SCAN single point (10 atoms, 4×4×4 k-mesh): 9 s on 4 vCPUs (Intel Xeon).", "Our DFT code, HSE06 single point with band energies (10 atoms, 50 k-points, bands at 1 k-point): 34 s on 16 vCPUs (Intel Xeon).", "Our DFT code, r²SCAN single point with band energies (10 atoms, 5×5×5 k-mesh, bands at 4 k-points): 14 s on 4 vCPUs (Intel Xeon).", "Our DFT code, r²SCAN DFPT Γ-point phonons, permittivity and Born charges with their ground state (10 atoms, 4×4×4 k-mesh): 2.7 min on 16 vCPUs (Intel Xeon).", "pydefect, finite-size charge corrections, 26 runs: 2 to 4 s each on 4 vCPUs, summing to 58 s.", "Its runs, timed or not, include those on the perfect crystal, and any on an element, but not those behind its hull of competing phases."]}}